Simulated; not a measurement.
{"material": "amorphous SiO₂/largely crystalline HfO₂ with an oxide layer of 75% Gd and 25% Th", "family": "dipole layers between amorphous silica and largely crystalline hafnia", "design": {"dopant": "Gd", "codopant": "Th", "share": 25}, "added_cations_1e14_per_cm2": {"Gd": 5.44, "Th": 1.81}, "method": "Learned potentials made this structure. NEP89 quenched the two films, and PET-MAD relaxed them, and then, with every mass set to 25 u, melted the middle of the stack at 5000 K, held it at 3200 K for 4.5 ps, cooled it to 1400 K in 9 ps and then to 100 K, and relaxed it. r²SCAN in VASP at 420 eV (PAW, Γ point, dipole correction) then relaxed it for up to 12 steps, towards 0.12 eV/Å. Atoms tagged 0 stayed where the potentials put them, and those tagged 2 moved as one body. A threshold shift is the vacuum step of a blank, which is the same stack with a layer of HfO₂, less this stack's. The learned potential is poor for open 4f shells, so it melted Y in place of Gd, and only the DFT relaxation tells the two apart. There Gd is trivalent, with its 4f electrons held in the core, so their levels are left out of the gap. Our DFT code has no PAW file of Eu, Gd or Yb with 4f in the core, so VASP calculated these cells. The undoped ones are our DFT code's.", "check_against_measurements": "This method missed its check: for six elements, differences between mean shifts were 0.32 V off, where 0.25 was allowed and predicting no change gives 0.44. That supports a large change's direction, and not its size. The other quantities are unchecked. Measured with Gd alone, in other stacks: about −0.35 V from a cap of unknown dose, though +0.11 V without the gate's silicon overlayer (Caraveo-Frescas et al., Applied Physics Letters, 2012). No measured shift was compared for Th.", "limits": "There is no silicon channel, gate metal or fixed charge, and the layer was put at the interface by hand. The potentials have no explicit long-range electrostatics. PET-MAD's energies favour large dipoles more than r²SCAN's do, so it probably exaggerates differences between layers. The slab's free faces can set its gap. The melt's height is fixed by an assumed volume for each oxide, which the added thickness mostly repeats.", "note": "This is one small glass. Its step scatters from glass to glass by 0.6 to 1.2 V, depending on the layer, so only the mean of many is a prediction. A state's shares are of its weight inside VASP's PAW spheres, and another division would give other shares.", "zero_of_the_shifts": "The blank only adds HfO₂ to HfO₂, which should shift nothing, yet its vacuum step lies 0.26 ± 0.05 V from that of the stack with no layer, for an unknown cause. So the zero of these shifts is unsure by about that much, and those from the blank were mostly more negative than the measured ones.", "threshold_shift_of_all_cells_V": {"mean": -0.355, "standard_error": 0.073, "cells": 128, "mean_from_the_stack_with_no_layer": -0.09}, "r2SCAN": {"vacuum_step_hafnia_less_silica_eV": -1.918, "slab_gap_eV": 3.423, "highest_filled_state_shares": {"O": 0.88, "Si": 0.01, "Hf": 0.01, "Gd": 0.09, "Th": 0.01}, "lowest_empty_state_shares": {"O": 0.15, "Si": 0.0, "Hf": 0.85, "Gd": 0.0, "Th": 0.0}, "threshold_shift_V": 0.399, "largest_force_left_eV_per_angstrom": 0.139, "dopants": {"Gd": {"effective_coordination_number": 5.28, "oxygen_bond_angstrom": 2.295, "share_of_its_oxygens_on_Si": 0.3, "share_of_its_oxygens_on_Hf": 0.63}, "Th": {"effective_coordination_number": 5.3, "oxygen_bond_angstrom": 2.336, "share_of_its_oxygens_on_Si": 0.17, "share_of_its_oxygens_on_Hf": 0.67}}, "Si_O_Si_bridges": 44, "oxygens_on_one_Si": 8, "O_O_bonds": 0}, "structure_from_the_learned_potentials": {"cell_angstrom": [10.5, 10.5, 30.0], "elements": "O Si O Si O O O Si O O Si Si O O Si Si O Si O Si O O O O O O Si O O Si Si O Si O O O O O O O O O Si O Si Si Si Si O O O O O O O O Si Si O O O O Si Si O O Si O O O O Si O O Hf O Hf O O O O O O O Hf Hf O Hf O O O O O O O O O O O Hf O Hf O O O Hf Hf O Hf O Hf O O O O Hf O O O O O Hf Hf Hf O Hf O Hf O O O O O Hf Hf O Hf Hf Hf O Hf O Hf O O Gd O Gd O O Gd Gd O Gd O Gd O Th O O O Th O O O", "tags": "100110101110011100010110001110011100100000011001011110001000101100111110121121111111111222122111222222212111222122212121222111112221211222211122111111111111111111111", "positions_angstrom": [[5.719, 0.815, 12.438], [8.084, 5.656, 6.867], [2.458, 1.23, 8.063], [0.87, 1.787, 12.076], [4.334, 6.319, 10.211], [4.621, 7.228, 5.772], [2.479, 3.238, 10.116], [8.967, 0.831, 7.451], [3.933, 7.708, 12.395], [5.996, 8.278, 10.822], [3.169, 3.375, 11.636], [7.81, 8.662, 7.068], [7.625, 8.585, 8.702], [9.161, 4.243, 10.297], [2.293, 7.681, 12.504], [6.699, 9.309, 9.826], [8.011, 5.58, 8.495], [2.859, 3.557, 6.034], [8.404, 7.239, 6.54], [7.836, 6.237, 12.446], [5.014, 1.647, 7.51], [8.416, 6.616, 10.969], [10.427, 3.108, 12.181], [6.356, 9.006, 6.436], [0.539, 3.223, 8.232], [4.599, 8.04, 8.235], [6.771, 1.279, 11.319], [8.199, 4.622, 12.71], [6.138, 6.174, 12.281], [5.016, 5.669, 6.186], [3.93, 6.607, 8.662], [7.473, 10.41, 10.743], [1.241, 7.376, 9.544], [2.907, 4.623, 12.68], [9.648, 1.973, 6.502], [4.716, 5.544, 7.764], [0.894, 1.004, 10.636], [10.43, 6.488, 9.219], [6.643, 5.344, 6.102], [5.637, 10.237, 9.025], [2.336, 6.854, 8.419], [2.965, 3.714, 7.645], [6.07, 1.26, 8.657], [7.982, 2.224, 11.853], [5.076, 7.114, 11.411], [10.417, 3.417, 6.713], [4.815, 8.59, 6.706], [0.15, 9.688, 12.768], [9.85, 0.458, 8.746], [9.944, 9.53, 11.294], [9.889, 9.15, 14.08], [2.38, 2.148, 12.442], [1.695, 7.087, 11.092], [3.967, 4.629, 5.439], [7.546, 1.38, 8.009], [0.984, 8.976, 9.311], [5.434, 0.72, 14.049], [3.644, 0.997, 6.921], [3.87, 9.921, 6.491], [9.304, 4.615, 6.482], [4.749, 3.288, 11.691], [1.226, 3.705, 5.73], [9.043, 5.766, 9.726], [8.935, 3.53, 11.726], [8.76, 9.914, 6.663], [3.258, 1.998, 5.674], [0.136, 10.222, 9.956], [4.997, 2.226, 14.578], [6.126, 2.052, 10.039], [1.941, 7.111, 13.978], [0.184, 0.78, 13.162], [2.073, 2.758, 8.598], [10.198, 7.452, 18.661], [3.206, 9.036, 22.739], [8.732, 4.264, 15.595], [8.251, 10.494, 20.089], [1.454, 7.922, 23.025], [2.712, 9.969, 19.525], [1.469, 1.963, 20.839], [9.112, 2.372, 15.617], [6.753, 8.279, 18.915], [1.435, 5.24, 19.961], [4.972, 2.428, 20.895], [6.699, 4.951, 18.542], [4.747, 8.842, 18.711], [3.113, 6.451, 20.454], [0.025, 10.02, 19.269], [10.205, 0.009, 24.128], [8.453, 4.107, 24.554], [4.952, 4.106, 24.561], [4.171, 10.045, 17.246], [8.456, 1.301, 24.502], [1.456, 9.361, 24.551], [4.814, 7.71, 20.824], [5.176, 10.488, 19.976], [1.404, 7.704, 20.898], [10.204, 9.036, 22.738], [8.453, 9.358, 24.553], [4.954, 6.549, 24.504], [3.206, 5.256, 24.13], [10.201, 1.259, 22.543], [3.206, 0.006, 24.13], [1.451, 6.55, 24.496], [8.446, 2.437, 20.908], [1.45, 1.302, 24.5], [10.117, 1.149, 20.378], [8.672, 8.912, 18.878], [6.776, 4.36, 15.169], [6.704, 0.007, 24.13], [3.207, 3.787, 22.739], [8.452, 2.671, 23.028], [3.405, 2.333, 18.712], [6.7, 3.788, 22.74], [3.206, 1.26, 22.548], [4.955, 9.357, 24.557], [3.298, 1.126, 20.354], [6.699, 6.51, 22.548], [7.922, 6.328, 16.313], [6.702, 9.038, 22.738], [8.869, 9.291, 16.9], [10.204, 6.509, 22.543], [8.453, 7.922, 23.027], [6.703, 5.256, 24.132], [1.435, 8.696, 18.573], [8.725, 5.122, 20.324], [5.826, 5.658, 16.482], [6.754, 2.363, 18.862], [10.272, 6.418, 20.444], [1.457, 4.108, 24.553], [3.205, 6.51, 22.546], [4.958, 1.3, 24.506], [9.446, 4.428, 17.506], [8.456, 6.548, 24.497], [5.093, 3.612, 19.008], [8.397, 3.669, 19.04], [10.205, 3.785, 22.738], [4.954, 7.92, 23.029], [1.456, 2.671, 23.026], [10.205, 5.256, 24.127], [10.056, 2.418, 18.882], [6.686, 1.137, 20.483], [5.043, 7.481, 17.009], [4.953, 2.669, 23.03], [6.703, 1.262, 22.546], [8.334, 7.081, 13.663], [8.806, 0.337, 15.25], [4.69, 3.976, 17.129], [2.11, 4.994, 14.74], [2.115, 2.915, 16.061], [10.272, 5.265, 14.832], [3.85, 1.694, 16.376], [5.274, 4.241, 13.535], [1.672, 5.58, 16.831], [3.557, 8.472, 15.651], [1.535, 8.724, 16.629], [6.694, 6.493, 20.268], [4.39, 5.686, 15.006], [1.311, 3.856, 17.92], [4.181, 10.311, 14.571], [6.818, 0.253, 14.73], [8.618, 7.735, 20.812], [9.711, 7.369, 15.577], [3.114, 7.512, 18.768], [4.583, 5.133, 20.152], [1.685, 9.198, 12.585]]}, "structure_after_r2SCAN": {"cell_angstrom": [10.5, 10.5, 30.0], "elements": "O Si O Si O O O Si O O Si Si O O Si Si O Si O Si O O O O O O Si O O Si Si O Si O O O O O O O O O Si O Si Si Si Si O O O O O O O O Si Si O O O O Si Si O O Si O O O O Si O O Hf O Hf O O O O O O O Hf Hf O Hf O O O O O O O O O O O Hf O Hf O O O Hf Hf O Hf O Hf O O O O Hf O O O O O Hf Hf Hf O Hf O Hf O O O O O Hf Hf O Hf Hf Hf O Hf O Hf O O Gd O Gd O O Gd Gd O Gd O Gd O Th O O O Th O O O", "tags": "100110101110011100010110001110011100100000011001011110001000101100111110121121111111111222122111222222212111222122212121222111112221211222211122111111111111111111111", "positions_angstrom": [[5.694, 0.738, 12.313], [8.084, 5.656, 6.867], [2.458, 1.23, 8.063], [0.859, 1.78, 12.072], [4.35, 6.324, 10.202], [4.621, 7.228, 5.772], [2.447, 3.221, 10.104], [8.967, 0.831, 7.451], [3.946, 7.72, 12.368], [6.018, 8.295, 10.826], [3.162, 3.341, 11.584], [7.81, 8.662, 7.068], [7.625, 8.585, 8.702], [9.157, 4.237, 10.299], [2.306, 7.692, 12.444], [6.714, 9.319, 9.822], [8.011, 5.58, 8.495], [2.859, 3.557, 6.034], [8.404, 7.239, 6.54], [7.829, 6.252, 12.429], [5.014, 1.647, 7.51], [8.434, 6.612, 10.962], [10.42, 3.1, 12.186], [6.356, 9.006, 6.436], [0.539, 3.223, 8.232], [4.599, 8.04, 8.235], [6.79, 1.278, 11.279], [8.208, 4.628, 12.721], [6.145, 6.158, 12.23], [5.016, 5.669, 6.186], [3.93, 6.607, 8.662], [7.524, 10.425, 10.701], [1.237, 7.377, 9.525], [2.928, 4.642, 12.552], [9.648, 1.973, 6.502], [4.716, 5.544, 7.764], [0.889, 1.009, 10.63], [10.43, 6.488, 9.219], [6.643, 5.344, 6.102], [5.637, 10.237, 9.025], [2.336, 6.854, 8.419], [2.965, 3.714, 7.645], [6.07, 1.26, 8.657], [7.972, 2.228, 11.868], [5.094, 7.126, 11.391], [10.417, 3.417, 6.713], [4.815, 8.59, 6.706], [0.182, 9.659, 12.726], [9.85, 0.458, 8.746], [9.945, 9.524, 11.272], [9.937, 9.085, 14.016], [2.363, 2.157, 12.446], [1.701, 7.075, 11.061], [3.967, 4.629, 5.439], [7.546, 1.38, 8.009], [0.984, 8.976, 9.311], [5.391, 0.644, 13.912], [3.644, 0.997, 6.921], [3.87, 9.921, 6.491], [9.304, 4.615, 6.482], [4.734, 3.204, 11.626], [1.226, 3.705, 5.73], [9.048, 5.761, 9.72], [8.931, 3.527, 11.727], [8.76, 9.914, 6.663], [3.258, 1.998, 5.674], [0.138, 10.224, 9.942], [4.925, 2.151, 14.425], [6.171, 2.083, 10.012], [1.922, 7.107, 13.897], [0.19, 0.75, 13.148], [2.073, 2.758, 8.598], [10.137, 7.428, 18.395], [3.135, 8.97, 22.426], [8.676, 4.281, 15.298], [8.201, 10.498, 19.847], [1.383, 7.856, 22.712], [2.648, 9.922, 19.331], [1.399, 1.962, 20.536], [9.082, 2.415, 15.266], [6.711, 8.346, 18.754], [1.351, 5.194, 19.708], [4.91, 2.407, 20.6], [6.632, 4.873, 18.287], [4.678, 8.804, 18.526], [3.033, 6.389, 20.159], [-0.026, 9.987, 19.059], [10.134, -0.057, 23.815], [8.382, 4.041, 24.241], [4.881, 4.04, 24.248], [4.067, 9.948, 17.062], [8.385, 1.235, 24.19], [1.385, 9.295, 24.238], [4.72, 7.659, 20.549], [5.093, 10.473, 19.752], [1.327, 7.653, 20.6], [10.133, 8.971, 22.425], [8.382, 9.293, 24.241], [4.883, 6.483, 24.191], [3.135, 5.19, 23.817], [10.13, 1.193, 22.23], [3.135, -0.06, 23.817], [1.38, 6.485, 24.184], [8.361, 2.425, 20.61], [1.379, 1.236, 24.187], [10.042, 1.124, 20.099], [8.625, 8.902, 18.678], [6.706, 4.299, 15.066], [6.633, -0.059, 23.817], [3.136, 3.721, 22.426], [8.382, 2.605, 22.715], [3.331, 2.267, 18.426], [6.629, 3.722, 22.427], [3.135, 1.194, 22.235], [4.884, 9.292, 24.244], [3.237, 1.097, 20.08], [6.628, 6.444, 22.235], [7.894, 6.278, 16.183], [6.631, 8.972, 22.425], [8.84, 9.28, 16.735], [10.133, 6.443, 22.23], [8.382, 7.856, 22.714], [6.632, 5.19, 23.819], [1.38, 8.668, 18.381], [8.688, 5.076, 19.988], [5.837, 5.667, 16.325], [6.677, 2.304, 18.545], [10.2, 6.366, 20.151], [1.386, 4.043, 24.24], [3.134, 6.444, 22.233], [4.887, 1.234, 24.193], [9.383, 4.352, 17.228], [8.384, 6.482, 24.185], [5.01, 3.555, 18.683], [8.315, 3.617, 18.731], [10.134, 3.719, 22.426], [4.883, 7.854, 22.716], [1.385, 2.605, 22.713], [10.134, 5.191, 23.814], [9.956, 2.338, 18.578], [6.614, 1.117, 20.179], [5.067, 7.425, 16.97], [4.882, 2.604, 22.717], [6.632, 1.196, 22.233], [8.286, 7.105, 13.647], [8.795, 0.333, 15.071], [4.567, 4.004, 16.863], [1.974, 4.919, 14.576], [1.971, 2.891, 15.848], [10.242, 5.287, 14.604], [3.665, 1.524, 16.106], [5.209, 4.249, 13.45], [1.505, 5.568, 16.658], [3.56, 8.266, 15.462], [1.459, 8.666, 16.444], [6.624, 6.454, 19.956], [4.394, 5.868, 14.872], [1.219, 3.786, 17.736], [4.145, 10.215, 14.41], [6.772, 0.21, 14.613], [8.577, 7.688, 20.543], [9.782, 7.341, 15.557], [3.032, 7.472, 18.511], [4.467, 5.081, 19.804], [1.728, 9.218, 12.516]]}, "run_times": ["melt and quench of 2 cells with the learned potential PET-MAD, 64 runs (165 atoms): 2,091 to 6,829 s each on 4 vCPUs (AMD EPYC, Intel Xeon).", "r²SCAN relaxation in VASP, 128 runs (165 atoms): 1,042 to 4,880 s each on 16 vCPUs (AMD EPYC, Intel Xeon).", "HSE06 single point in VASP, 4 runs (165 atoms): 1,781 to 2,546 s each on 16 vCPUs (AMD EPYC)."]}